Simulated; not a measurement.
{"series": "XPS lines: one dangling bond's passivants (at H183, a dangling bond on C, backed by three C (a C on a Si site of the top layer)) in a stack of SiO₂ on the polar faces of 4H-SiC (model 4), by the passivant", "what_changes": "the passivant. The atom with the hole differs too, as each member says", "about": "These values are gathered from the members' own records, and the series may have further members that aren't given here. A pair of members is compared in the methods that have both. The methods disagree on it if two put it in opposite orders, each by more than any stated margin, and it's otherwise too close to tell if one is within that margin. Signs are counted likewise. A percentage is null where the mean size is within the margin. Agreement between methods doesn't show that they're right.", "quantities": [{"quantity": "the change that the defect makes in an atom's C 1s binding energy, in eV, with the defect in charge 0", "methods_and_checks": ["XPS binding energies by ΔSCF in VASP 6.6.1, with plane waves to 420 eV and PAW potentials, in the screened hybrid HSE06, the meta-GGA r²SCAN and the GGA PBEsol, each self-consistent. A binding energy is the total energy with one core electron taken from one atom, less the ground state's, with the atoms held. The valence electrons relax about the hole. The hole is spherical and has no spin, and the other core electrons are frozen, so there are no multiplets, spin–orbit splittings, satellites or widths. The structures were relaxed beforehand in our DFT code's HSE06. The runs have the one k-point (¼, ¼, ¼). The electron leaves the cell, and the hole's periodic images are removed by this study's own solution of Komsa and Pasquarello's model, with the layers' calculated optical permittivities. That leaves a lone hole at its nearest interface, with the thick layer on each side going on for ever, and with any layer of under 8.5 Å between them as it is. No layer has free carriers. The defect has the lowest form that a search found near its site, from starts that were built by rule or proposed by learned potentials. It's named as it was built, and its bonds show what it became. Only a few of the added and near atoms have a hole. Most near ones were picked for a bond to an added atom or for the largest change of their potential in our DFT code, so they aren't typical. Each charge has the spin that a search for lower electronic states found in our DFT code, and keeps it with the hole. Of the charges that stayed at the defect, those given are up to three that HSE06 has lowest as the Fermi level crosses the gap of 4H-SiC, with the one at its top, and the neutral one of a bare O vacancy. None under −4 was tried, and those over +4 only for some impurities and added protons. The defect's own images are removed by that model too, with static permittivities, and its cell is lined up with the clean stack at the far atoms. Each binding energy is calculated as a difference from the same line in a gas, and put on an absolute scale by the measured C 1s at 290.91 eV in CH₄ (as given in Huang, J. Chem. Theory Comput., 20, 7990, 2024). A shift uses no measured value. The valence edge of 4H-SiC is its bulk's, at the layer's middle in the clean stack, in each functional's own bands, and a crystal's includes spin–orbit coupling. Its distance from this cell's last filled level is our DFT code's, with r²SCAN's for PBEsol. A measurement from the Fermi level is higher by that level's height over the edge. Against measurements, this study's HSE06 values (r²SCAN's at metals) were off on average by 0.32 eV (28.4%) in 55 shifts of atoms at interfaces or defects (with the right sign in 50 of the 51 of 0.3 eV or more), 0.33 eV (12.1%) in 16 shifts between layers (with the right sign in 16 of the 16 of 0.3 eV or more) and 0.42 eV (42% of a typical shift of 1 eV) in 38 lines counted from another element's or from a metal's Fermi level. Our marks are 25% with nine right signs in ten for each of the first two groups, and 0.5 eV for the third. By those, the first misses. Without GeO₂'s values, whose miss led us to change Ge's PAW file, the first group was 0.29 eV (26.6%) off, and the first misses. 49 more measured values have no calculated one. A measured peak's assignment to a bonding is itself often inferred, and some were measured on another shell, as Ga's and Ge's 3d. As a test of the frozen core, HSE06's shifts between gas molecules were set against all-electron ΔSCF in PySCF: C 1s was, on average over 6 shifts, 0.09 eV (2%) off, mostly too large. Each value is one atom's, in one small model, and atoms of one bonding differ by a few tenths of an eV in a glass. The core is frozen but for the hole."], "members": [{"member": "a dangling bond on C, backed by three C (a C on a Si site of the top layer), with Cl (built at H183), at interface 1: C153, 2.1 Å from the defect's centre, with bonds to three Si and one C", "HSE06": 0.17, "r²SCAN": 0.16, "PBEsol": 0.14}, {"member": "a dangling bond on C, backed by three C (a C on a Si site of the top layer), with Cl (built at H183), at interface 1: C169, bonded to the added Cl, with bonds to three C and one Cl", "HSE06": 1.36, "r²SCAN": 1.31, "PBEsol": 1.29}, {"member": "a dangling bond on C, backed by three C (a C on a Si site of the top layer), with F (built at H183), 0.2 Å into the 4H-SiC from interface 1: C169, bonded to the added F, with bonds to three C and one F", "HSE06": 2.17, "r²SCAN": 2.11, "PBEsol": 2.07}, {"member": "a dangling bond on C, backed by three C (a C on a Si site of the top layer), with N in place of the C (built at H183 and C169), 0.9 Å into the 4H-SiC from interface 1: C152, bonded to the added N, with bonds to three Si and one N", "HSE06": 0.64, "r²SCAN": 0.63, "PBEsol": 0.62}, {"member": "a dangling bond on C, backed by three C (a C on a Si site of the top layer), with N in place of the C (built at H183 and C169), 0.9 Å into the 4H-SiC from interface 1: C153, bonded to the added N, with bonds to three Si and one N", "HSE06": 0.65, "r²SCAN": 0.64, "PBEsol": 0.63}, {"member": "a dangling bond on C, backed by three C (a C on a Si site of the top layer), with OH (built at H183), 0.2 Å into the amorphous SiO₂ from interface 1: C169, bonded to the added O, with bonds to three C and one O", "HSE06": 1.5, "r²SCAN": 1.46, "PBEsol": 1.45}, {"member": "a dangling bond on C, backed by three C (a C on a Si site of the top layer), with P in place of the C (built at H183 and C169), 0.6 Å into the 4H-SiC from interface 1: C152, bonded to the added P, with bonds to three Si and one P", "HSE06": -0.32, "r²SCAN": -0.3, "PBEsol": -0.3}, {"member": "a dangling bond on C, backed by three C (a C on a Si site of the top layer), with P in place of the C (built at H183 and C169), 0.6 Å into the 4H-SiC from interface 1: C153, bonded to the added P, with bonds to three Si and one P", "HSE06": -0.29, "r²SCAN": -0.27, "PBEsol": -0.27}], "agreement": {"margin": 0.1, "all methods": {"on_each_member's_sign": {"agree": 8, "disagree": 0}, "on_each_pair's_order": {"agree": 26, "disagree": 0, "too_close_to_tell": 2}}, "r²SCAN against HSE06": {"on_each_member's_sign": {"agree": 8, "disagree": 0}, "on_each_pair's_order": {"agree": 26, "disagree": 0, "too_close_to_tell": 2}, "mean_difference": -0.0175, "mean_absolute_difference_as_percent_of_the_mean_size": 3.1, "mean_absolute_difference_in_changes_between_members_as_percent_of_their_mean_size": 3.3}, "PBEsol against HSE06": {"on_each_member's_sign": {"agree": 8, "disagree": 0}, "on_each_pair's_order": {"agree": 26, "disagree": 0, "too_close_to_tell": 2}, "mean_difference": -0.0313, "mean_absolute_difference_as_percent_of_the_mean_size": 4.6, "mean_absolute_difference_in_changes_between_members_as_percent_of_their_mean_size": 4.6}}}, {"quantity": "the change that the defect makes in an atom's C 1s binding energy, in eV, with the defect in charge +1", "methods_and_checks": ["XPS binding energies by ΔSCF in VASP 6.6.1, with plane waves to 420 eV and PAW potentials, in the screened hybrid HSE06, the meta-GGA r²SCAN and the GGA PBEsol, each self-consistent. A binding energy is the total energy with one core electron taken from one atom, less the ground state's, with the atoms held. The valence electrons relax about the hole. The hole is spherical and has no spin, and the other core electrons are frozen, so there are no multiplets, spin–orbit splittings, satellites or widths. The structures were relaxed beforehand in our DFT code's HSE06. The runs have the one k-point (¼, ¼, ¼). The electron leaves the cell, and the hole's periodic images are removed by this study's own solution of Komsa and Pasquarello's model, with the layers' calculated optical permittivities. That leaves a lone hole at its nearest interface, with the thick layer on each side going on for ever, and with any layer of under 8.5 Å between them as it is. No layer has free carriers. The defect has the lowest form that a search found near its site, from starts that were built by rule or proposed by learned potentials. It's named as it was built, and its bonds show what it became. Only a few of the added and near atoms have a hole. Most near ones were picked for a bond to an added atom or for the largest change of their potential in our DFT code, so they aren't typical. Each charge has the spin that a search for lower electronic states found in our DFT code, and keeps it with the hole. Of the charges that stayed at the defect, those given are up to three that HSE06 has lowest as the Fermi level crosses the gap of 4H-SiC, with the one at its top, and the neutral one of a bare O vacancy. None under −4 was tried, and those over +4 only for some impurities and added protons. The defect's own images are removed by that model too, with static permittivities, and its cell is lined up with the clean stack at the far atoms. Each binding energy is calculated as a difference from the same line in a gas, and put on an absolute scale by the measured C 1s at 290.91 eV in CH₄ (as given in Huang, J. Chem. Theory Comput., 20, 7990, 2024). A shift uses no measured value. The valence edge of 4H-SiC is its bulk's, at the layer's middle in the clean stack, in each functional's own bands, and a crystal's includes spin–orbit coupling. Its distance from this cell's last filled level is our DFT code's, with r²SCAN's for PBEsol. A measurement from the Fermi level is higher by that level's height over the edge. Against measurements, this study's HSE06 values (r²SCAN's at metals) were off on average by 0.32 eV (28.4%) in 55 shifts of atoms at interfaces or defects (with the right sign in 50 of the 51 of 0.3 eV or more), 0.33 eV (12.1%) in 16 shifts between layers (with the right sign in 16 of the 16 of 0.3 eV or more) and 0.42 eV (42% of a typical shift of 1 eV) in 38 lines counted from another element's or from a metal's Fermi level. Our marks are 25% with nine right signs in ten for each of the first two groups, and 0.5 eV for the third. By those, the first misses. Without GeO₂'s values, whose miss led us to change Ge's PAW file, the first group was 0.29 eV (26.6%) off, and the first misses. 49 more measured values have no calculated one. A measured peak's assignment to a bonding is itself often inferred, and some were measured on another shell, as Ga's and Ge's 3d. As a test of the frozen core, HSE06's shifts between gas molecules were set against all-electron ΔSCF in PySCF: C 1s was, on average over 6 shifts, 0.09 eV (2%) off, mostly too large. Each value is one atom's, in one small model, and atoms of one bonding differ by a few tenths of an eV in a glass. The core is frozen but for the hole."], "members": [{"member": "a dangling bond on C, backed by three C (a C on a Si site of the top layer), with N in place of the C (built at H183 and C169), 1.1 Å into the 4H-SiC from interface 1: C152, bonded to the added N, with bonds to three Si and one N", "HSE06": 1.61}, {"member": "a dangling bond on C, backed by three C (a C on a Si site of the top layer), with N in place of the C (built at H183 and C169), 1.1 Å into the 4H-SiC from interface 1: C153, bonded to the added N, with bonds to three Si and one N", "HSE06": 1.61}, {"member": "a dangling bond on C, backed by three C (a C on a Si site of the top layer), with P in place of the C (built at H183 and C169), 0.8 Å into the 4H-SiC from interface 1: C152, bonded to the added P, with bonds to three Si and one P", "HSE06": 0.72}, {"member": "a dangling bond on C, backed by three C (a C on a Si site of the top layer), with P in place of the C (built at H183 and C169), 0.8 Å into the 4H-SiC from interface 1: C153, bonded to the added P, with bonds to three Si and one P", "HSE06": 0.73}]}]}